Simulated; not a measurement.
{"formula": "BaPtAuAs2", "space_group": "P4/nmm", "property": "relaxed structure and formation energy", "method": {"name": "r²SCAN", "program": "our DFT code", "known_error": "On compounds other than oxides and halides in our tests, it missed measured formation enthalpies by 0.06 eV per atom and volumes by 1.6% on average. Its competing phases and elements may have used any of our builds. Put on one zero, their energies agreed within 0.13 meV per atom in nine of ten, but about one magnetic run in fifty ended in another state."}, "notes": ["A learned potential took the relaxation's first steps, and DFT finished it. No distortion of lower symmetry was looked for, except any that an order of spins or orbitals brings, so the crystal may be unstable against one.", "The values with spin–orbit coupling rest on a further run, with no atom moved. All the others leave it out. In our tests on six compounds, our DFT code and VASP differed by 0.01 eV per atom on average in the coupling's effect on the formation energy.", "The hull is built from a list of measured and predicted phases of these elements, in the same method. Most of those were relaxed by a learned potential and then loosely by DFT, which in a few left the potential's cell as it was.", "In our tests the cohesive energies of 22 transition metals missed by 0.4 eV per atom on average, and a compound carries its elements' errors in proportion.", "The states at the Fermi level are averaged over about 0.1 eV.", "A label such as As1 counts that element's sites, in the structure's order.", "The formation energy is relative to bcc Ba, fcc Pt, fcc Au and black As (not its usual form).", "Our list of phases has no other structure of this formula, so none was compared."], "values": {"formation_energy_eV_per_atom": -0.804, "energy_above_hull_meV_per_atom": 77, "cohesive_energy_eV_per_atom": 4.18, "band_gap_eV": 0.0, "states_at_fermi_level_per_eV_per_atom": 0.27, "unenhanced_sommerfeld_coefficient_mJ_per_K2_per_mol_of_atoms": 0.64, "density_g_per_cm3": 10.28, "volume_Å3_per_atom": 21.94, "magnetic_order": "none", "formation_energy_with_spin_orbit_eV_per_atom": -0.793, "band_gap_with_spin_orbit_eV": 0.0, "states_at_fermi_level_with_spin_orbit_per_eV_per_atom": 0.29, "dimensions_of_bonding": 3, "is_polar": false, "nearest_neighbours_Å": {"Pt–As": 2.54, "Au–As": 2.75, "Ba–As": 3.42}, "neighbours": {"Ba": "8 As (4 at 3.42 and 4 at 3.46 Å) and 4 Au at 3.48 Å [1 more As at 4.09 Å]", "Pt": "5 As (1 at 2.54 and 4 at 2.56 Å) [distorted PtAs₅ square pyramid]", "Au": "4 As at 2.75 Å, 4 Au at 3.27 Å and 4 Ba at 3.48 Å [AuAs₄ tetrahedron, angles 107 to 115°]", "As1": "4 Pt at 2.56 Å and 4 Ba at 3.42 Å", "As2": "1 Pt at 2.54 Å, 4 Au at 2.75 Å and 4 Ba at 3.46 Å"}, "shortest_distances_of_other_pairs_Å": {"Ba–Pt": 3.56, "Pt–Pt": 3.95}, "lowest_mixture_of_other_formulas": [{"formula": "BaPt4As6", "space_group": "C2/c", "share_of_atoms": 0.478, "formation_energy_eV_per_atom": -0.776, "structure_is_from": "the Materials Project"}, {"formula": "BaAuAs", "space_group": "P6_3/mmc", "share_of_atoms": 0.339, "formation_energy_eV_per_atom": -1.085, "structure_is_from": "the Materials Project"}, {"formula": "BaAu5", "space_group": "P6/mmm", "share_of_atoms": 0.104, "formation_energy_eV_per_atom": -0.486, "structure_is_from": "the Materials Project"}, {"formula": "BaPtAs", "space_group": "P2_13", "share_of_atoms": 0.078, "formation_energy_eV_per_atom": -1.157, "structure_is_from": "the Materials Project"}], "energy_above_that_mixture_meV_per_atom": 77}, "structure": {"origin_choice": 2, "cell": {"a": 4.621, "c": 10.273}, "sites": [["Ba", "2c", 0.25, 0.25, 0.2539], ["Pt", "2c", 0.25, 0.25, 0.6084], ["Au", "2a", 0.75, 0.25, 0], ["As", "2b", 0.75, 0.25, 0.5], ["As", "2c", 0.25, 0.25, 0.8556]], "relaxed_in": "r²SCAN", "before_relaxation": {"source": "a calculated one from the Open Quantum Materials Database", "space_group": "P4/nmm", "origin_choice": 2, "cell": {"a": 4.638, "c": 10.397}, "sites": [["Ba", "2c", 0.25, 0.25, 0.2539], ["Pt", "2c", 0.25, 0.25, 0.6097], ["Au", "2a", 0.75, 0.25, 0], ["As", "2b", 0.75, 0.25, 0.5], ["As", "2c", 0.25, 0.25, 0.8551]]}}, "notes_on_the_results": {"notes": ["Through its 8 As, Ba shares faces with 4 Ba and 5 Pt, edges with 4 Ba and 4 Au, and corners with 4 Ba, 4 Pt and 8 Au. Through its 5 As, Pt shares faces with 5 Ba, edges with 4 Pt, and corners with 4 Ba, 4 Pt (Pt–As–Pt 129°) and 4 Au. Through its 4 As, Au shares edges with 4 Ba and 4 Au, and corners with 8 Ba, 4 Pt and 4 Au (Au–As–Au 115°).", "No lower state came from starting with parallel or opposed spins."]}, "run_times": {"relaxation_and_ground_state": ["The learned potential PET-MAD, first guess at the structure, which DFT may not use (10 atoms): 15 s on 4 vCPUs (AMD EPYC).", "Our DFT code, r²SCAN single point, 9 runs: from 11 s (10 atoms, 144 k-points, spin-polarised, light settings) to 47 s (20 atoms, 72 k-points, spin-polarised, light settings) on 4 vCPUs (AMD EPYC), summing to 2.9 min.", "Our DFT code, r²SCAN single point, 2 runs (20 atoms, 72 k-points, spin-polarised, light settings): 17 to 22 s each on 16 vCPUs (AMD EPYC).", "Our DFT code, r²SCAN relaxation (10 atoms, 192 k-points, 5 steps): 11 s on 16 vCPUs (AMD EPYC).", "Our DFT code, r²SCAN single point with band energies (10 atoms, 196 k-points, bands at 121 k-points): 15 s on 16 vCPUs (AMD EPYC).", "Our DFT code, r²SCAN single point with density of states (10 atoms, 147 k-points, 1,176-point k-mesh for the density of states): 10 s on 16 vCPUs (AMD EPYC).", "Our DFT code, r²SCAN+SOC single point with density of states (10 atoms, 147 k-points, 1,176-point k-mesh for the density of states): 43 s on 16 vCPUs (AMD EPYC).", "Together these used 44 vCPU-minutes."]}}